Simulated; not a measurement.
{"formula": "SeO2", "space_group": "Cc", "property": "Pockels effect", "method": {"name": "r²SCAN perturbation theory for χ⁽²⁾, the Raman tensors and the Born charges, and r²SCAN+rVV10 finite displacements for the vibrations at Γ, in a clamped cell at 0 K and at low optical frequency", "program": "The DFT code, with our own scripts for combining those by Veithen, Gonze and Ghosez's formula", "known_error": "In our tests on ten bulk crystals with gaps over 1.5 eV in r²SCAN, a main entry was typically 16% from the measured one and 0.6 to 1.3 times it, but three or four times off against films of AlN and GaN, and other entries were rougher."}, "notes": ["r is in Voigt's notation, with x along a, y along b and z normal to both. Symmetry gives the entries that aren't listed, and all change sign in the inverted crystal.", "Each largest value is over all polarisations of the light and directions of the field. The field's sense, which isn't given, is the one that makes r positive, and its parts' signs follow that.", "A field E changes the refractive index n by −n³rE/2.", "A direction in square brackets is a lattice vector's.", "The electrons' and the ions' parts are given for the six largest entries only.", "The remaining notes are on the crystal's structure and ground state.", "The gap in r²SCAN+rVV10 is typically 20 to 30% too narrow, by our tests."], "caution": "The crystal's structure or ground state is in some doubt; see the notes after the results.", "structure": {"cell": {"a": 7.86, "b": 13.473, "c": 4.002, "beta": 118.87}, "sites": [["Se", "4a", 0, 0.143, 0], ["Se", "4a", 0.0481, 0.3786, 0.2075], ["O", "4a", -0.0029, 0.255, 0.2801], ["O", "4a", 0.2513, 0.346, 0.1241], ["O", "4a", 0.3918, 0.0973, 0.2674], ["O", "4a", 0.4857, 0.4327, 0.7954]], "relaxed_in": "r²SCAN+rVV10", "starting_structure": "a calculated one from the Alexandria database"}, "values": {"largest_r_pm_per_V": 13.2, "largest_n3r_pm_per_V": 96.6, "largest_n3r_over_the_permittivity_along_the_field_pm_per_V": 10.6, "of_the_largest_r": {"light_polarised": "at θ = 63° from z and φ = 0° from x", "field": "at θ = 78° from z and φ = 0° from x", "electrons_part_pm_per_V": 3.07, "ions_part_pm_per_V": 10.2, "clamped_permittivity_along_the_field": 10.9, "vibrations_that_give_most": [{"frequency_cm-1": 47, "part_pm_per_V": 5.03, "kinetic_energy": "68% on Se and 32% on O"}, {"frequency_cm-1": 237, "part_pm_per_V": 3.68, "kinetic_energy": "72% on O and 28% on Se"}, {"frequency_cm-1": 105, "part_pm_per_V": -1.86, "kinetic_energy": "57% on O and 43% on Se"}]}, "of_the_largest_n3r_over_the_permittivity": {"light_polarised": "along [101]", "field": "at θ = 58° from z and φ = 180° from x", "refractive_index": 1.944, "r_pm_per_V": 9.56, "electrons_part_pm_per_V": 1.98, "ions_part_pm_per_V": 7.58, "clamped_permittivity_along_the_field": 6.61, "vibrations_that_give_most": [{"frequency_cm-1": 47, "part_pm_per_V": 5.21, "kinetic_energy": "68% on Se and 32% on O"}, {"frequency_cm-1": 237, "part_pm_per_V": 1.99, "kinetic_energy": "72% on O and 28% on Se"}]}, "r_pm_per_V": {"r11": -9.47, "r51": -6.91, "r23": 3.96, "r33": 2.56, "r53": -2.35, "r62": 2.18, "r42": 1.78, "r13": -1.64, "r21": -1.21, "r31": 0.74}, "electrons_parts_pm_per_V": {"r11": -2.95, "r51": -0.72, "r23": 0.21, "r33": 0.42, "r53": -0.21, "r62": 0.24}, "ions_parts_pm_per_V": {"r11": -6.52, "r51": -6.19, "r23": 3.75, "r33": 2.14, "r53": -2.13, "r62": 1.94}, "refractive_indices_for_light_polarised": {"at θ = 41° from z and φ = 180° from x": 1.747, "along b": 1.914, "at θ = 49° from z and φ = 0° from x": 1.951}}, "measured": ["Measured on SeO2 (P42/mbc): refractive index 1.76 (at 589 nm, in the basal plane)."], "ground_state": {"method": "r²SCAN+rVV10", "program": "dft", "energy_above_hull_meV_per_atom": 59, "magnetic_order": "none"}, "notes_on_the_results": {"notes": ["The electrons' response keeps r²SCAN's own gap, which is about 3.5 eV on its k-mesh, though a mesh can miss the band edges. The cell is clamped, as above its acoustic resonances, so the part that a piezoelectric strain adds is left out.", "The product n³r is largest for about the same light and field as r.", "An assumed error of 0.06 eV/Å² in the force constants could change the r in the largest n³r over the permittivity by about 1.21 pm/V.", "The remaining notes are on the crystal's structure and ground state.", "In a separate calculation of its elastic constants at 0 K, a strain lowered the structure's energy, so it came out mechanically unstable. These values are for it undistorted.", "The crystal lies 59 meV per atom above another structure of this formula, a measured one (COD 9008418) in space group P4_2/mbc."]}, "run_times": {"this_property": ["r²SCAN DFPT Raman tensors and χ⁽²⁾ with their ground state (12 atoms, 16 k-points, 112-point k-mesh for the density and further k-points of its own for the field's response): 78 s on 16 vCPUs (Intel Xeon).", "r²SCAN+rVV10 finite-difference Γ-point phonons with their ground state (12 atoms, 54 k-points): 93 s on 16 vCPUs (Intel Xeon).", "r²SCAN DFPT permittivity and Born charges with their ground state (12 atoms, 54 k-points, further k-points of its own for the field's response): 12 s on 16 vCPUs (AMD EPYC).", "Together these used 49 vCPU-minutes."]}}